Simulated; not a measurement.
{"formula": "Sr5As3F", "space_group": "I4/mcm", "property": "electronic permittivity and Born charges", "method": {"name": "HSE06 perturbation theory, with the ions held, on the structure from r²SCAN+rVV10", "program": "dft", "known_error": "In our tests of HSE06 on 19 crystals without moments, the electronic permittivity was typically 2% from the measured one, and at worst 35% too low."}, "notes": ["The indices and the reflectance, at normal incidence, hold well below the gap and above the vibrations, and the polarisability is by Clausius and Mossotti's relation. A single permittivity is a mean over directions, and the single index and the reflectance follow from the mean electronic permittivity. The principal indices are listed lowest first, and the birefringence is their spread.", "Tensors have x along a and y in the plane of a and b, and a Born tensor is that of the atom at its site's listed position, with a row for each direction of the field. An element's sites are numbered in the structure's order.", "The structure's stability wasn't tested in HSE06.", "The remaining notes are on the crystal's structure and ground state.", "The gap in r²SCAN+rVV10 is typically 20 to 30% too narrow, by our tests."], "caution": "Some of these results are doubtful; see the notes after them.", "structure": {"cell": {"a": 8.471, "c": 14.182}, "sites": [["Sr", "4c", 0, 0, 0], ["Sr", "16l", 0.1532, 0.6532, 0.1377], ["As", "4a", 0, 0, 0.25], ["As", "8h", 0.3456, 0.8456, 0], ["F", "4b", 0, 0.5, 0.25]], "relaxed_in": "r²SCAN+rVV10", "starting_structure": "a guess, made by putting other elements into another crystal's structure, and relaxing or resizing it with learned potentials"}, "values": {"electronic_permittivity": 7.24, "refractive_index": 2.69, "principal_refractive_indices": [2.63, 2.721, 2.721], "birefringence": 0.091, "reflectance_below_the_gap": 0.21, "electronic_polarisability_Å3_per_formula_unit": 41.0, "electronic_permittivity_tensor": [[7.4, 0, 0], [0, 7.4, 0], [0, 0, 6.91]], "born_charges_e": [{"site": "Sr1", "mean": 2.32, "tensor": [[2.33, -0.01, 0], [0.01, 2.33, 0], [0, 0, 2.28]]}, {"site": "Sr2", "mean": 2.34, "tensor": [[2.37, -0.14, 0.1], [-0.14, 2.37, 0.1], [0.07, 0.07, 2.29]]}, {"site": "As1", "mean": -3.21, "tensor": [[-3.04, 0, 0], [0, -3.04, 0], [0, 0, -3.54]]}, {"site": "As2", "mean": -3.21, "tensor": [[-3.44, 0.2, 0], [0.2, -3.44, 0], [0, 0, -2.75]]}, {"site": "F", "mean": -2.05, "tensor": [[-1.88, 0, 0], [0, -1.88, 0], [0, 0, -2.39]]}]}, "ground_state": {"method": "r²SCAN+rVV10", "program": "dft", "energy_above_hull_meV_per_atom": 0, "magnetic_order": "none"}, "notes_on_the_results": {"notes": ["Those differ slightly, which adds to the error of any difference between the runs, and can by itself fail a check.", "The field's k-mesh was a little too coarse. So HSE06's response is corrected by two thirds of the change that r²SCAN shows from that mesh to a converged one, since HSE06's electronic permittivity changed by about that share in our tests. Uncorrected, the mean electronic permittivity is 7.02.", "Where the gap without exact exchange is narrow or closed, as it is here, HSE06's electronic permittivity can be far off."]}, "run_times": {"this_property": ["HSE06 single point (18 atoms, 16 k-points): 24 s on 16 vCPUs (AMD EPYC).", "HSE06 DFPT permittivity and Born charges with their ground state (18 atoms, 16 k-points): 11 min on 32 vCPUs (AMD EPYC).", "r²SCAN DFPT permittivity and Born charges with their ground state (18 atoms, 16 k-points): 93 s on 16 vCPUs (AMD EPYC).", "r²SCAN DFPT permittivity and Born charges with their ground state (18 atoms, 75 k-points, further k-points of its own for the field's response): 55 s on 16 vCPUs (AMD EPYC).", "Together these used 6.6 vCPU-hours."]}}